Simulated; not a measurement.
{"formula": "LaScCo10", "space_group": "Pmmm", "property": "Bader charges", "method": {"name": "r²SCAN, with Bader's analysis of the density", "program": "our DFT code", "known_error": "In our tests on over 100 crystals, our DFT code's and VASP's mean charges of an element differed by 0.01 e in the median, and by about 0.3 e at most, in perchlorates, where our DFT code's match a calculation with all the electrons."}, "notes": ["Sites are numbered by element in the order of the structure's list, and are given only where an element's atoms differ by 0.05 e or more.", "A Bader charge is not an oxidation state: in a salt it's usually smaller, and in an alloy it also counts how the atoms share the space.", "Our own script averages the atoms' charges, and gives any maximum of the density on a bond between two like atoms of a non-metal or metalloid to those atoms.", "Electrons between the atoms, as in an electride, count as an atom's unless the density has a maximum there.", "The remaining notes are on the crystal's structure and ground state.", "r²SCAN puts the magnetic metals Cr, Fe and Co too low in energy beside many of their compounds, so one that has been made can seem unstable, most of all where that element is among its competing phases.", "r²SCAN can give a metal moments that are too large, or that the real one lacks, and can choose the wrong order."], "structure": {"cell": {"a": 3.966, "b": 4.82, "c": 8.707}, "sites": [["La", "1a", 0, 0, 0], ["Sc", "1g", 0, 0.5, 0.5], ["Co", "1d", 0.5, 0, 0.5], ["Co", "1f", 0.5, 0.5, 0], ["Co", "2q", 0, 0, 0.3472], ["Co", "2r", 0, 0.5, 0.2056], ["Co", "4v", 0.5, 0.2553, 0.2614]], "relaxed_in": "r²SCAN", "starting_structure": "a calculated one from the Alexandria database"}, "values": {"mean_charges_e": {"La": 1.43, "Sc": 1.6, "Co": -0.3}, "charges_of_unlike_sites_e": {"Co1": -0.27, "Co2": -0.27, "Co3": -0.34, "Co4": -0.36, "Co5": -0.27}, "mean_basin_volumes_Å3": {"La": 19.9, "Sc": 10.7, "Co": 13.6}}, "ground_state": {"method": "r²SCAN", "program": "our DFT code", "energy_above_hull_meV_per_atom": 49, "magnetic_order": "ferromagnetic"}, "run_times": {"this_property": ["Our DFT code, r²SCAN single point with Bader charges (12 atoms, 504 k-points, spin-polarised): 2.4 min on 16 vCPUs (Intel Xeon)."]}}